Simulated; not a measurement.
{"formula": "Sc2Ni", "space_group": "Fd-3m", "property": "surface energy and work function", "of": {"face": "(1 0 0)", "termination": "half a plane of Sc, with 2 Ni at 0.49 Å beneath it as cut"}, "method": {"name": "r²SCAN on a slab", "program": "dft"}, "notes": ["The cut leaves half of one plane on each side, and a face that ends in a whole plane can have very different values.", "The cut breaks 24.7 Sc–Ni (2.62 to 3.12 Å) and 24.7 Sc–Sc (3.12 to 3.21 Å) bonds per nm², for the two new faces together.", "The slab is bare and stoichiometric. A learned potential (PET-OMat) chose its cut and starting positions, from which r²SCAN relaxed it.", "The remaining notes are on the crystal's structure and ground state.", "A real form can lie above another if it is made at high pressure or temperature. DFT can also misrank two forms, as r²SCAN puts rutile above anatase, and hcp Co above bcc."], "caution": "Some of these results are doubtful; see the notes after them.", "structure": {"origin_choice": 2, "cell": {"a": 12.063}, "sites": [["Sc", "16c", 0, 0, 0], ["Sc", "48f", 0.4389, 0.125, 0.125], ["Ni", "32e", 0.2097, 0.2097, 0.2097]], "relaxed_in": "r²SCAN", "starting_structure": "a calculated one from the Materials Project", "slab": {"atoms": 96, "thickness_A": 12.1, "surface_cell": {"a": 8.53, "b": 17.06, "gamma": 90.0}}}, "values": {"surface_energy_J_per_m2": null, "work_function_eV": null}, "ground_state": {"method": "r²SCAN", "program": "dft", "energy_above_hull_meV_per_atom": 16, "magnetic_order": "none"}, "notes_on_the_results": {"notes": ["More than 3.5 Å below the face, neighbouring atoms move 0.8 Å against each other as the slab relaxes, so it may no longer be a piece of this crystal. So its figures are unreliable, and none is given as a value.", "The remaining notes are on the crystal's structure and ground state.", "The crystal lies 16 meV per atom above another structure of this formula, one built by analogy with a form of Sc₂Pt, in space group Pnma."], "on_the_method": {"known_error": "None applies, since it gives no value."}}, "run_times": {"this_property": ["The learned potential PET-OMat, first guess at the structure, which DFT may not use (24 atoms): 8 s on 4 vCPUs (AMD EPYC).", "The learned potential PET-OMat, screening and relaxations of candidate slabs, 4 runs: from 81 s (at most 112 atoms, 1 face) to 3.9 min (at most 112 atoms, 6 faces) on 16 vCPUs, summing to 9.5 min.", "r²SCAN relaxation in a fixed cell, 7 runs (cell with vacuum): from 66 s (48 atoms, 25 k-points, 6 steps) to 7.7 min (96 atoms, 15 k-points, 13 steps) on 16 vCPUs (AMD EPYC), summing to 29 min.", "r²SCAN single point, 12 runs: from 50 s (24 atoms, 539 k-points) to 5.1 min (96 atoms, 28 k-points, cell with vacuum) on 16 vCPUs (AMD EPYC), summing to 30 min.", "Together these used 18 vCPU-hours.", "These runs were for 7 cuts of its faces together."]}}